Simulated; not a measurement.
{"step": "RhCl3* + B* → RhCl2* + BCl*", "face": "Rh(111)", "about": "Part of a network of reactions for the thermal atomic layer deposition of Rh on itself. The slab was cut from the crystal at rev-vdW-DF2's lattice (a = 3.811 Å), and is 6.6 Å thick, with its lowest 50% of atoms held. In rev-vdW-DF2's tests of this slab with Cl, CO and an adatom, a finer k-mesh than the energies' moved an energy of adsorption by up to 0.01 eV (0.6%), a wider cell (where the site was the same) by 0.04 eV (2.1%), and more held layers by 0.06 eV (3.0%), where the percentages are of those energies' mean size. The clean slab has no moment in rev-vdW-DF2, but r²SCAN+rVV10 has a magnetic state that is 3 meV an atom lower, which isn't used.", "method": "Plane-wave PAW DFT in our DFT code. rev-vdW-DF2 made the structures and vibrations, from starts that learned potentials proposed, and r²SCAN+rVV10, optB88-vdW and RPBE are single points on those structures. optB88-vdW is close kin to rev-vdW-DF2, so their agreement shows little, and RPBE has no dispersion, so it binds large fragments too weakly. A star marks what is adsorbed. Each fragment is alone in its cell on a clean face, where a film that grows is crowded and rough. Energies are electronic, with no zero-point energy unless they say so. The slab is Rh64, with its lowest 32 atoms held, in a cell of 1.01 nm² by 25 Å, with a dipole correction. Its k-mesh is 2×2 shifted for structures and 3×3 shifted for energies, which are extrapolated from a Gaussian smearing of 0.2 eV. Each energy had a search for lower electronic states. rev-vdW-DF2's also tested for a magnet, and the other methods have spin only where it found one. Wavenumbers are with the slab held still, so by the reduced mass the stretch of a bond to one of its atoms is too low, by up to about half where that atom is much the lighter. Reactants and products are each at their lowest found, and apart, from runs that aren't among those timed here. For a metal complex that any cycle doses, a whole silane, H2, O2, O3 and N2O, that is only among the forms in which it lands from the gas. Atoms count as bonded within 1.22 times the sum of their covalent radii plus 0.1 Å, and hollows of different stacking aren't told apart.", "search": "The learned potential PET-MAD began 18 scans and 40 guesses with the bonds half made, and refined the lowest, which it also tried at 24 other places. Another learned potential climbed from 32 copies of the lowest tops. DFT tried 3 of the lowest paths, and a lower one may exist. Moves between sites and conformers are taken to be faster than the step. One calculator jumped between all these structures, which is the likely cause of any warning on its trajectory's energy.", "known_errors": ["Against 15 barriers of small molecules on Ru, Rh, Ir and NiAl, derived from measurements (three are those of functionals that match molecular beams, one of them RPBE), the mean absolute error was 0.41 eV (46% of the mean size) in rev-vdW-DF2, 0.50 (55%) in r²SCAN+rVV10, 0.35 (39%) in optB88-vdW and 0.16 (18%) in RPBE. On average rev-vdW-DF2 put the 7 from the gas 0.56 eV (77%) too low, the 5 splittings on the surface 0.29 eV (31%) too low and the 3 recombinations 0.28 eV (22%) too high. In rev-vdW-DF2, 29 differences between them of over 0.2 eV (0.87 on average) were 58% off, and 86% had the right sign. So rev-vdW-DF2 missed our pass mark (0.2 eV and 25%, with differences under 50% off and 85% right in sign). RPBE met it. Trends between faces are barely tested. No measured case had a halogen, a precursor or a large ligand, or was on Mo or a silicide.", "In all 26 whole reactions that were checked against tabulated enthalpies (of metal halides, carbonyls and RuO₄), all four methods put the way from the gaseous precursor to the film too far uphill, by a mean 1.6 to 1.9 eV a molecule (47% to 57% of the mean size). Their spread doesn't show this error, and how it's shared among the steps is unknown.", "A random 162 steps were searched again on PET-MAD alone, about three times as hard and from another seed. In rev-vdW-DF2 its top was over 0.1 eV lower (about 14% of a typical barrier) in 24, and that much higher in 11. Only 10 of the lower ones were converged saddles that lead to the products, and those were at most 0.5 eV lower.", "As a test of the program alone, VASP made r²SCAN+rVV10 single points on the same structures for 1099 steps of smaller fragments without spin. Its barriers differed from our DFT code's by a mean 0.004 eV (0.6% of their mean size), and by at most 0.03."], "outcome": "The top is a saddle that was converged on DFT's forces, with a negative curvature along its mode. DFT relaxations from its two sides gave the structures before and after it. Those could stop at 0.05 eV/Å, so either may be a shelf and no true minimum.", "top_above_the_reactants_eV": {"r²SCAN+rVV10": 0.48, "optB88-vdW": 0.46, "RPBE": 0.48}, "reaction_energy_eV": {"rev-vdW-DF2": -0.56, "r²SCAN+rVV10": -0.45, "optB88-vdW": -0.56, "RPBE": -0.87, "range": "0.42 eV, 69% of their mean size (0.11 eV without RPBE)", "signs": "agree"}, "rates": {"about": "By transition-state theory, at kT/h over the highest in free energy of the top and the two sides, with no tunnelling, diffusion or count of equivalent paths. Where two fragments meet, a constant is per site, and is to be multiplied by both coverages. The adsorbate's atoms vibrate harmonically on a rigid slab, with imaginary modes and those under 50 cm⁻¹ raised to that, which understates the entropy of what is loosely bound.", "°C": [200, 300, 400], "forward": {"rev-vdW-DF2_zero_point_change_to_the_top_eV": -0.01, "rev-vdW-DF2_prefactor_over_the_top_at_300_°C_per_s": "2.0e+12", "log10_rate_constant_per_s": {"rev-vdW-DF2": [7.8, 8.6, 9.2], "r²SCAN+rVV10": [7.3, 8.2, 8.8], "optB88-vdW": [7.5, 8.4, 9.0], "RPBE": [7.3, 8.2, 8.8], "range": [0.5, 0.4, 0.4], "range_without_RPBE": [0.5, 0.4, 0.4]}}, "backward": {"rev-vdW-DF2_zero_point_change_to_the_top_eV": -0.02, "rev-vdW-DF2_prefactor_over_the_top_at_300_°C_per_s": "2.3e+12", "log10_rate_constant_per_s": {"rev-vdW-DF2": [2.0, 3.8, 5.1], "r²SCAN+rVV10": [2.6, 4.3, 5.5], "optB88-vdW": [1.6, 3.5, 4.9], "RPBE": [-1.9, 0.6, 2.4], "range": [4.5, 3.7, 3.1], "range_without_RPBE": [1.0, 0.8, 0.6]}}}, "in_rev-vdW-DF2": {"apart": {"RhCl3*": "Rh to 3 Rh; Cl to 1 Rh (×3)", "B*": "B to 3 Rh", "RhCl2*": "Rh to 3 Rh; Cl to 2 Rh; Cl to 1 Rh", "BCl*": "B to 3 Rh"}, "along_the_path": {"before": {"eV_against_the_top_on_the_structures_mesh": -0.21, "parting_Rh1–Cl2_Å": 2.42, "forming_Cl2–B5_Å": 3.36, "bonded": "Rh to 3 Rh; Cl to 2 Rh; Cl to 1 Rh (×2); B to 3 Rh"}, "top": {"eV_against_the_top_on_the_structures_mesh": 0.0, "parting_Rh1–Cl2_Å": 2.56, "forming_Cl2–B5_Å": 2.47, "bonded": "Rh to 3 Rh; Cl to 1 Rh (×2); Cl to 2 Rh; B to 3 Rh"}, "after": {"eV_against_the_top_on_the_structures_mesh": -1.0, "parting_Rh1–Cl2_Å": 4.45, "forming_Cl2–B5_Å": 1.75, "bonded": "Rh to 3 Rh; Cl to 2 Rh; Cl to 1 Rh; B to 3 Rh"}}, "at_the_top": {"bonds_to_the_slab_Å": {"Rh1–Rh(s)": [2.54, 2.57, 2.7], "Cl2–Rh(s)": [2.49], "Cl3–Rh(s)": [2.43, 2.53], "Cl4–Rh(s)": [2.38], "B5–Rh(s)": [1.96, 1.96, 2.03]}, "own_bonds_Å": {"Rh1–Cl2": 2.56, "Rh1–Cl3": 2.44, "Rh1–Cl4": 2.33}, "bader_charge_e": -0.36, "bader_charges_e": {"Rh1": 0.37, "Cl2": -0.39, "Cl3": -0.37, "Cl4": -0.37, "B5": 0.4}, "work_function_eV": {"clean": 5.43, "with_it": 5.46}, "d_band_centre_of_the_bonded_atoms_when_clean_eV": -1.77, "largest_move_of_a_slab_atom_Å": 0.16, "wavenumbers_cm-1": "78i 50 68 74 84 100 169 175 180 200 212 259 412 479 526", "structure_Å": "Rh1 0.00 0.00 2.06; Cl2 2.07 -1.42 2.54; Cl3 -1.45 -1.96 2.10; Cl4 0.13 2.30 2.39; B5 4.06 -0.91 1.18; Rh(s) 1.29 0.59 -0.04; Rh(s) -1.43 0.59 0.01; Rh(s) -0.05 -1.75 0.00; Rh(s) 2.57 -1.81 0.14; Rh(s) -2.76 -1.76 0.06; Rh(s) -0.06 2.91 0.10; Rh(s) 4.00 0.68 0.04; Rh(s) 5.41 -1.81 0.08"}}, "run_times": ["a search for a fragment's poses with the learned potential PET-MAD (68 atoms): 788 s on 16 vCPUs (AMD EPYC).", "a search for a step's saddles with the learned potential PET-MAD (69 atoms): 710 s on 16 vCPUs (Intel Xeon).", "rev-vdW-DF2 search for a saddle and its ends in our DFT code, with the learned potential PET-MAD choosing the steps, 2 runs (69 atoms): 377 to 829 s each on 16 vCPUs (AMD EPYC).", "rev-vdW-DF2 relaxation of a slab in our DFT code (64 atoms): 27 s on 16 vCPUs (AMD EPYC).", "rev-vdW-DF2 single point on a slab in our DFT code, with a search for lower electronic states, 3 runs (64 to 69 atoms): 18 to 718 s each on 16 vCPUs (AMD EPYC, Intel Xeon).", "r²SCAN+rVV10 single point on a slab in our DFT code, with a search for lower electronic states, 2 runs (64 to 69 atoms): 101 to 249 s each on 16 vCPUs (AMD EPYC, Intel Xeon).", "optB88-vdW single point on a slab in our DFT code, with a search for lower electronic states, 2 runs (64 to 69 atoms): 36 to 40 s each on 16 vCPUs (AMD EPYC).", "RPBE single point on a slab in our DFT code, with a search for lower electronic states, 2 runs (64 to 69 atoms): 29 to 44 s each on 16 vCPUs (AMD EPYC).", "searches for saddles and their ends with a learned potential, and not DFT (69 atoms): 37 s on one shared H100.", "rev-vdW-DF2 force constants of an adsorbate by finite differences in our DFT code (69 atoms): 625 s on 16 vCPUs (Intel Xeon)."]}